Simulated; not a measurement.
{"property": "hyperfine couplings of a paramagnetic defect, as ESR and ENDOR would see them", "host": "polar orthorhombic HfO₂", "formula": "HfO2", "defect": "Sr on a site of Hf", "symbol": "Sr_Hf", "charge": -1, "spin_S": "1/2", "method": "Every coupling is calculated by DFT, and not measured, in the plane-wave PAW program VASP 6.6.1 (a patched build), with the tensors as in Szász, Hornos, Marsman and Gali (Phys. Rev. B 88, 075202). Each is under its method's name: the screened hybrid HSE06; DD-PBE0, an unscreened hybrid with a share of 1/ε∞ = 0.212 of exact exchange (with ε∞ from r²SCAN in our DFT code); the meta-GGA r²SCAN; or the GGA PBEsol. With less exact exchange a trapped carrier tends to spread further. The cell has 144 sites, on r²SCAN's lattice from our DFT code, with the Γ point alone, a cutoff of 400 eV and the PAW files Hf_sv, O and Sr_sv_GW. The starting structure and the spin came from an earlier search over sites, shapes and spins, in r²SCAN and HSE06 in our DFT code. HSE06 relaxed it at that spin, aiming at forces under 0.05 eV/Å. Each method was then made self-consistent at that one structure and spin, from HSE06's orbitals. The contact term includes VASP's perturbative term for the core's polarisation at O, which VASP finds with a GGA's potential in every method. It leaves out the frozen core's polarisation at Hf and Sr. No quadrupole coupling is given for Hf, as the field gradient there depends too much on the PAW file or on spin–orbit coupling. The calculation is scalar-relativistic, with no spin–orbit coupling, and so has no g shift and no orbital term. It has no vibrations either. Nuclear spins, moments and abundances are from EasySpin's table, after Stone (IAEA INDC(NDS)-0658 and 0650).", "lab_check": "For nuclei other than transition-metal guests' own, the method passed its check against 73 measured couplings of 45 centres: HSE06's median error in a coupling's size was 7%, with 65 within 30%. DD-PBE0's was 7%, r²SCAN's 10% and PBEsol's 19%. HSE06's median error in 16 measured quadrupole couplings' sizes was 8%, and 58 of 71 centres had the point group of their source's model. Signs weren't checked, and many of the measured values were read from abstracts or from others' tables. Another 8 measured centres have no finished calculation.", "known_error": "In tests in HSE06 on a few centres, the largest coupling of the atom with the most spin changed by up to 7% in a cell twice as large (5 centres, in SiC, AlN, Si₃N₄ and HfO₂), by up to 3% with a higher cutoff and finer grids (9 centres), and by under 1% when relaxed further (10). In the first two of those tests, weaker couplings changed by up to 11% and 6%. All of those were at the Γ point. For five more centres in smaller cells of InGaZnO₄, In₂O₃ and ZnO, three of them at a mean-value point, the higher cutoff and finer grids changed none by over 4%. In narrower gaps the spin reaches further, and the errors are larger: for Se⁺ in Si, in PBEsol, 512 sites on a mesh changed the nearest Si's coupling by about 20%, and a weaker one by over a factor of two. Each PAW file was tested on a few small radicals or free ions, against all-electron X2C in PySCF in the same functional, with the coupling's operator by our own code. Each isotope below has VASP's error in a for the worst test with s-like spin, and for the worst with pure p or d spin, whose a comes from polarisation alone, where there was such a test. Those errors are percentages of the all-electron HSE06 value, and a positive one lies on the side away from zero. With p or d spin, much of r²SCAN's and PBEsol's difference from HSE06 in a is this error in the core's treatment, so b and the atoms' spins compare the functionals more fairly. The field gradients weren't tested in that way. Quadrupole couplings of B, Zn, Ga, Ge and In may be somewhat off. Searching 61 defects again, with three times the random moves, found a lower state at 7 of their 183 stable charges (4%).", "definitions": "Couplings are for H = S·A·I, with the state's whole spin S, and include the sign of the isotope's magnetic moment. The isotropic part a is the contact term. The axial part b is half of the dipolar principal value of largest size, so an axial tensor has a + 2b along its axis and a − b across it. At g = 2, 28.0 MHz splits a line by 1 mT. Vzz is the electric field gradient's principal value of largest size, and η is |Vxx − Vyy|/|Vzz|. In the methods other than HSE06, b and Vzz are from the principal values whose axes lie nearest to HSE06's. An atom's spin is the net spin, in electrons, of all the space that is nearer to it than to any other atom, so a vacancy's is shared among its neighbours. The parts by angular momentum are those within its PAW sphere, which misses much of a diffuse orbital and can take in some of a neighbour's. Places are in Å from the defect's middle. They and the axes are in the Cartesian frame of the primitive cell below. A small v is a vacancy.", "notes": ["In the search this charge was never the lowest, at any Fermi level in the gap, so it would be seen only out of equilibrium, as after light or irradiation.", "In the search for starts this host's cell held electrons even around isovalent Zr, so a weakly held electron may be partly the host's own."], "structure_in_HSE06": {"in_words": "One Sr lies on a 7-fold site of Hf, with 8 O at 2.32 to 3.04 Å.", "atoms_as_element_x_y_z_spin": ["Sr 0.00 0.00 0.00 0.02", "O 1.45 1.22 1.34 0.00", "O 0.82 -2.04 -0.78 0.60", "O -1.97 -1.00 -0.88 0.00", "O -0.68 -0.92 2.13 0.00", "O 1.61 1.23 -1.38 0.00", "O -1.37 1.54 1.33 0.01", "O -1.28 1.60 -1.38 0.00", "O 1.48 -3.94 -1.27 0.35"]}, "spin_on_all_atoms_by_element": {"HSE06": {"Hf": -0.02, "O": 1.0, "Sr": 0.02}, "DD-PBE0": {"Hf": -0.02, "O": 1.0, "Sr": 0.02}, "r²SCAN": {"Hf": -0.02, "O": 1.0, "Sr": 0.02}, "PBEsol": {"Hf": -0.01, "O": 0.99, "Sr": 0.02}}, "isotopes": {"⁸⁷Sr": {"I": "9/2", "γ/2π_MHz/T": -1.851, "Q_barn": 0.305, "natural_abundance_percent": 7.0, "tests_on_radicals": {"with s-like spin": {"all_electron_a_in_HSE06_MHz": -405, "VASP's_error_percent": {"HSE06": -2, "r²SCAN": 24, "PBEsol": -1}}, "VASP's_error_in_b_in_HSE06_percent": 8}}, "¹⁷O": {"I": "5/2", "γ/2π_MHz/T": -5.774, "Q_barn": -0.0256, "natural_abundance_percent": 0.038, "tests_on_radicals": {"with s-like spin": {"all_electron_a_in_HSE06_MHz": -275, "VASP's_error_percent": {"HSE06": 3, "r²SCAN": 15, "PBEsol": 6}}, "with pure p spin": {"all_electron_a_in_HSE06_MHz": -58.8, "VASP's_error_percent": {"HSE06": 5, "r²SCAN": 69, "PBEsol": 19}}, "VASP's_error_in_b_in_HSE06_percent": 2}}, "¹⁷⁷Hf": {"I": "7/2", "γ/2π_MHz/T": 1.728, "Q_barn": 3.37, "natural_abundance_percent": 18.6, "tests_on_radicals": {"with pure d spin": "none", "with s-like spin": {"all_electron_a_in_HSE06_MHz": 511, "VASP's_error_percent": {"HSE06": 10, "r²SCAN": 10, "PBEsol": 12}}, "VASP's_error_in_b_in_HSE06_percent": -7}}}, "about_the_shells": "No symmetry was imposed on the runs. The approximate point group has those of the crystal's operations that keep the nearby atoms within 0.07 Å (0.2 Å in a flexible network, if its bonds match), and the main spins and their couplings within 15%, in HSE06 or on a mesh if one was run. Spins and tensors are averaged over it, since the supercell and its k-point often have less symmetry than the defect. Where they split like nuclei by more than that, the group found is too low. A shell is the nuclei of one element that lie about as far from the defect's middle and whose principal values match within about 5% of the largest, by symmetry or by chance. Its values are their mean, and its place, neighbours and axis are those of one of them. Only the defect's own atoms, those with the most spin and the most strongly coupled are given, and none that lies nearly as close to the defect's image in the next cell. The values are for one frozen structure, whose spin can be gathered on fewer atoms than ESR finds. A real centre that hops or tunnels between like distortions shows their average, and one on another of the host's sites may differ.", "approximate_point_group": "C1", "shells": [{"nucleus": "⁸⁷Sr", "count": 1, "role": "the defect's own", "place_Å": "0.00 0.00 0.00", "from_the_nearest_atom_with_the_most_spin_Å": 2.33, "neighbours": "8 O at 2.32 to 3.04 Å", "spin_on_each_atom": {"HSE06": 0.022, "DD-PBE0": 0.022, "r²SCAN": 0.021, "PBEsol": 0.021}, "spin_in_its_sphere_in_HSE06": {"s": 0.007, "p": 0.013, "d": 0.013, "f": 0.003}, "isotropic_a_MHz": {"HSE06": -19.1, "DD-PBE0": -18.7, "r²SCAN": -23.8, "PBEsol": -13.8}, "axial_b_MHz": {"HSE06": -7.06, "DD-PBE0": -7.06, "r²SCAN": -7.18, "PBEsol": -7.1}, "principal_values_in_HSE06_MHz": [-33.2, -12.0, -12.0], "axis_of_b_in_HSE06": "-0.40 0.84 0.37", "quadrupole_coupling_eQVzz/h_MHz": {"HSE06": -57.4, "DD-PBE0": -57.2, "r²SCAN": -57.6, "PBEsol": -54.3}, "η_in_HSE06": 0.72}, {"nucleus": "¹⁷O", "count": 1, "role": "the one with the most spin in HSE06", "place_Å": "0.82 -2.04 -0.78", "neighbours": "1 O at 2.07 Å, 2 Hf at 2.08 Å and 1 Sr at 2.33 Å", "spin_on_each_atom": {"HSE06": 0.598, "DD-PBE0": 0.587, "r²SCAN": 0.559, "PBEsol": 0.496}, "spin_in_its_sphere_in_HSE06": {"s": 0.011, "p": 0.513}, "isotropic_a_MHz": {"HSE06": -54.8, "DD-PBE0": -51.2, "r²SCAN": -84.4, "PBEsol": -35.0}, "core's_part_of_a_in_HSE06_MHz": 83.1, "axial_b_MHz": {"HSE06": -97.1, "DD-PBE0": -95.4, "r²SCAN": -91.4, "PBEsol": -78.5}, "principal_values_in_HSE06_MHz": [-249, 42.8, 41.7], "axis_of_b_in_HSE06": "-0.21 0.96 0.19", "quadrupole_coupling_eQVzz/h_MHz": {"HSE06": -10.0, "DD-PBE0": -9.79, "r²SCAN": -9.02, "PBEsol": -7.53}, "η_in_HSE06": 0.39}, {"nucleus": "¹⁷O", "count": 1, "place_Å": "1.48 -3.94 -1.27", "from_the_nearest_atom_with_the_most_spin_Å": 2.07, "neighbours": "1 O at 2.07 Å and 4 Hf at 2.18 to 2.32 Å", "spin_on_each_atom": {"HSE06": 0.353, "DD-PBE0": 0.356, "r²SCAN": 0.35, "PBEsol": 0.34}, "spin_in_its_sphere_in_HSE06": {"s": 0.011, "p": 0.305}, "isotropic_a_MHz": {"HSE06": -75.6, "DD-PBE0": -71.9, "r²SCAN": -88.1, "PBEsol": -52.7}, "core's_part_of_a_in_HSE06_MHz": 49.9, "axial_b_MHz": {"HSE06": -58.5, "DD-PBE0": -58.8, "r²SCAN": -57.9, "PBEsol": -54.1}, "principal_values_in_HSE06_MHz": [-193, -17.2, -16.8], "axis_of_b_in_HSE06": "-0.34 0.93 0.14", "quadrupole_coupling_eQVzz/h_MHz": {"HSE06": -5.46, "DD-PBE0": -5.5, "r²SCAN": -5.31, "PBEsol": -4.96}, "η_in_HSE06": 0.3}, {"nucleus": "¹⁷⁷Hf", "count": 1, "place_Å": "2.64 -2.60 0.04", "from_the_nearest_atom_with_the_most_spin_Å": 2.08, "neighbours": "7 O at 2.02 to 2.24 Å", "spin_on_each_atom": {"HSE06": -0.013, "DD-PBE0": -0.013, "r²SCAN": -0.012, "PBEsol": -0.009}, "spin_in_its_sphere_in_HSE06": {"s": -0.001, "p": -0.001, "d": -0.013}, "isotropic_a_MHz": {"HSE06": -25.7, "DD-PBE0": -24.5, "r²SCAN": -22.7, "PBEsol": -18.4}, "axial_b_MHz": {"HSE06": -0.82, "DD-PBE0": -0.8, "r²SCAN": -0.78, "PBEsol": -0.7}, "principal_values_in_HSE06_MHz": [-27.3, -25.7, -24.1]}, {"nucleus": "¹⁷⁷Hf", "count": 1, "place_Å": "2.91 -4.94 -2.57", "from_the_nearest_atom_with_the_most_spin_Å": 4.0, "neighbours": "7 O at 2.02 to 2.27 Å", "spin_on_each_atom": {"HSE06": 0.009, "DD-PBE0": 0.009, "r²SCAN": 0.008, "PBEsol": 0.009}, "spin_in_its_sphere_in_HSE06": {"p": 0.002, "d": 0.004}, "isotropic_a_MHz": {"HSE06": 17.0, "DD-PBE0": 16.9, "r²SCAN": 14.6, "PBEsol": 11.2}, "axial_b_MHz": {"HSE06": 4.78, "DD-PBE0": 4.9, "r²SCAN": 4.99, "PBEsol": 5.45}, "principal_values_in_HSE06_MHz": [26.5, 12.3, 12.1], "axis_of_b_in_HSE06": "0.78 -0.26 -0.57"}, {"nucleus": "¹⁷⁷Hf", "count": 1, "place_Å": "0.20 -2.62 -2.68", "from_the_nearest_atom_with_the_most_spin_Å": 2.08, "neighbours": "7 O at 2.01 to 2.32 Å", "spin_on_each_atom": {"HSE06": -0.012, "DD-PBE0": -0.011, "r²SCAN": -0.011, "PBEsol": -0.007}, "spin_in_its_sphere_in_HSE06": {"s": -0.001, "p": -0.001, "d": -0.011}, "isotropic_a_MHz": {"HSE06": -24.4, "DD-PBE0": -23.3, "r²SCAN": -21.4, "PBEsol": -16.9}, "axial_b_MHz": {"HSE06": -0.96, "DD-PBE0": -0.93, "r²SCAN": -0.85, "PBEsol": -0.73}, "principal_values_in_HSE06_MHz": [-26.4, -23.8, -23.2], "axis_of_b_in_HSE06": "0.72 -0.42 0.56"}, {"nucleus": "¹⁷⁷Hf", "count": 1, "place_Å": "-0.11 -4.90 -0.01", "from_the_nearest_atom_with_the_most_spin_Å": 3.11, "neighbours": "7 O at 2.04 to 2.25 Å", "spin_on_each_atom": {"HSE06": -0.004, "DD-PBE0": -0.004, "r²SCAN": -0.005, "PBEsol": -0.004}, "spin_in_its_sphere_in_HSE06": {"d": -0.004}, "isotropic_a_MHz": {"HSE06": -6.06, "DD-PBE0": -5.96, "r²SCAN": -6.51, "PBEsol": -6.06}, "axial_b_MHz": {"HSE06": -0.26, "DD-PBE0": -0.26, "r²SCAN": -0.29, "PBEsol": -0.24}, "principal_values_in_HSE06_MHz": [-6.58, -5.84, -5.75], "axis_of_b_in_HSE06": "-0.66 -0.25 0.70"}], "agreement_between_methods": {"about": "Each is against HSE06. The overlap is 1 − Σ|s − s′|/Σ(|s| + |s′|) over all atoms, and is 1 where their spins are the same. The counts and the mean are over the shells above that have a principal value of 5 MHz or more in HSE06, and the mean is of the changes' sizes, in the principal value whose axis lies nearest to that of HSE06's largest. DD-PBE0 has nearly HSE06's share of exact exchange in this host, so their agreement is little test.", "DD-PBE0": {"overlap_of_the_atoms'_spins": 0.99, "shells_with_the_same_sign_of_a": "7 of 7", "same_strongest_shell": true, "mean_change_in_the_largest_principal_value_percent": 2}, "r²SCAN": {"overlap_of_the_atoms'_spins": 0.96, "shells_with_the_same_sign_of_a": "7 of 7", "same_strongest_shell": true, "mean_change_in_the_largest_principal_value_percent": 10}, "PBEsol": {"overlap_of_the_atoms'_spins": 0.89, "shells_with_the_same_sign_of_a": "7 of 7", "same_strongest_shell": true, "mean_change_in_the_largest_principal_value_percent": 19}}, "host_crystal": {"space_group": "Pca2_1", "primitive_cell_Å": ["0.0000 5.0301 0.0000", "0.0000 0.0000 5.0588", "5.2461 0.0000 0.0000"], "supercell_matrix": [[-2, 1, -1], [1, -2, -1], [-1, -2, 1]], "nearest_image_Å": 12.4}, "run_times": ["a rough start in PBEsol or PBEsol+U, an HSE06 relaxation, and the couplings in HSE06 and then in the three other methods, in VASP (144 atoms): 7,474 s on 16 vCPUs (AMD EPYC)."]}